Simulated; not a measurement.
{"formula": "AlCrF6", "space_group": "P-31c", "property": "Bader charges", "method": {"name": "r²SCAN+U (U = 1 eV on Cr), with Bader's analysis of the density", "program": "our DFT code", "known_error": "In our tests on over 100 crystals, our DFT code's and VASP's mean charges of an element differed by 0.01 e in the median, and by about 0.3 e at most, in perchlorates, where our DFT code's match a calculation with all the electrons."}, "notes": ["A Bader charge is not an oxidation state: in a salt it's usually smaller, and in an alloy it also counts how the atoms share the space.", "Our own script averages the atoms' charges, and gives any maximum of the density on a bond between two like atoms of a non-metal or metalloid to those atoms.", "The remaining notes are on the crystal's structure and ground state.", "In our tests on five chlorides and bromides, the gap in r²SCAN with a U was up to 1.5 eV too narrow. We have tested no fluoride, whose gap may be several eV too narrow.", "r²SCAN+U can choose the wrong magnetic order, or give one to a crystal that really has none."], "caution": "The crystal's structure or ground state is in some doubt; see the notes after the results.", "values": {"mean_charges_e": {"Al": 2.65, "Cr": 2.12, "F": -0.79}, "mean_basin_volumes_Å3": {"Al": 3.0, "Cr": 7.4, "F": 12.3}}, "structure": {"cell": {"a": 4.729, "c": 8.723}, "sites": [["Al", "2c", "1/3", "2/3", 0.25], ["Cr", "2b", 0, 0, 0], ["F", "12i", 0.0354, 0.3463, 0.1279]], "relaxed_in": "r²SCAN+U (U = 1 eV on Cr)", "starting_structure": "a calculated one from the Alexandria database"}, "ground_state": {"method": "r²SCAN+U", "program": "our DFT code", "energy_above_hull_meV_per_atom": 26, "magnetic_order": "antiferromagnetic", "kind_of_order_is_decided_in_this_method": false}, "notes_on_the_results": {"notes": ["The remaining notes are on the crystal's structure and ground state.", "Another structure of this formula, one from Alexandria in space group R-3, lies 20 meV per atom below the crystal.", "The magnetic order is undecided, since the lowest states are too close to rank with confidence.", "The gap depends on the order: in r²SCAN+U and on the same k-points, another state, with a net moment of 3.0 μB per formula unit, has a gap that is 0.31 eV narrower."]}, "run_times": {"this_property": ["Our DFT code, r²SCAN+U single point with Bader charges (16 atoms, 320 k-points, spin-polarised): 17 s on 16 vCPUs (AMD EPYC)."]}}